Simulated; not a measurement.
{"formula": "CaTa4O11", "space_group": "P6_322", "property": "an insulator's quasiparticle gap, with spin–orbit coupling", "method": {"name": "G₀W₀ with spin–orbit coupling, starting from the crystal as relaxed in r²SCAN", "program": "dft", "run_in": "G₀W₀ with spin–orbit coupling", "as_run": ["G₀W₀ from r²SCAN, by the DFT code, on the structure that r²SCAN relaxed in the DFT code, with the screening's full dependence on frequency and without phonons. Each band edge is then moved as spin–orbit coupling moves it in r²SCAN."], "by_quantity": ["band gap, least direct gap: G₀W₀ from r²SCAN, plus r²SCAN's shift by spin–orbit coupling"], "in_general": "One step of many-body perturbation theory corrects the band edges, usually r²SCAN's. With elements beyond Ni, each then moves as spin–orbit coupling moves it in r²SCAN. Excitons and phonons are left out. On 23 heavy-atom crystals it missed measured gaps by 0.2 eV on average and 0.9 at worst, mostly too wide. Beyond those, CsF's was 0.8 too narrow. Copper's filled d levels make gaps about 1 eV too narrow, probably partly because our basis is incomplete. The DFT code calculates the quasiparticle levels, and r²SCAN's with and without the coupling. Our own scripts extrapolate the first in plane waves and k-points, interpolate them onto the crystal's denser bands, and add the coupling's effect.", "caveats": ["No parameter was fitted to measurement, but r²SCAN is G₀W₀'s usual start here because it came nearest to measured gaps in tests, which may have included this crystal."]}, "notes": ["G₀W₀ from r²SCAN, by the DFT code, on the structure that r²SCAN relaxed in the DFT code, with the screening's full dependence on frequency and without phonons. Each band edge is then moved as spin–orbit coupling moves it in r²SCAN."], "values": {"band_gap_by_G₀W₀_plus_r²SCAN's_shift_by_spin–orbit_coupling_in_eV": 5.26, "least_direct_gap_by_G₀W₀_plus_r²SCAN's_shift_by_spin–orbit_coupling_in_eV": 5.45, "excess_of_the_least_direct_gap_over_the_band_gap_by_G₀W₀_plus_r²SCAN's_shift_by_spin–orbit_coupling_in_eV": 0.19}, "structure": {"cell": {"a": 6.222, "c": 12.287}, "sites": [["Ca", "2c", "1/3", "2/3", 0.25], ["Ta", "2d", "1/3", "2/3", 0.75], ["Ta", "6g", 0.6414, 0, 0], ["O", "4f", "1/3", "2/3", 0.034], ["O", "6g", 0.2457, 0, 0], ["O", "12i", 0.0545, 0.4343, 0.6557]], "relaxed_in": "r²SCAN", "starting_structure": "a measured one from the Crystallography Open Database"}, "notes_on_the_results": {"notes": ["Band gap in G₀W₀, with spin–orbit coupling: 5.26 eV, indirect, from A to a point near k = (0.33, 0.33, 0.17). The least direct gap is 5.45 eV, at a point near k = (0, 0, 0.25). Here k is in the reciprocal axes of the conventional cell. Without the coupling the band gap is 5.47 eV. The steps and the error that follow are of that gap.", "In r²SCAN, G₀W₀'s two edge states lie 4.09 eV apart. With bare exact exchange in place of r²SCAN's exchange and correlation they would lie 14.0 eV apart, so screening takes back 8.6 eV. The quasiparticles' weights Z are 0.77 at the top and 0.80 at the bottom.", "Convergence: 18 k-points, with the screening and the empty bands cut off at 100 eV, give an unconverged 5.10 eV. Extrapolating the mesh, from 4 and 18 points, changes that by −0.01 eV. Extrapolating the basis, by runs with harder PAW files and cutoffs of up to 260 eV on a coarser mesh, and by a remainder that is fitted to higher cutoffs in small cells, changes it by +0.38 eV. The numerical error is about ±0.08 eV, mostly from the basis."], "on_the_method": {"caveats": ["The numerical error is about ±0.08 eV, mostly from the basis."], "uncertainty_of_the_calculation": {"band gap": "0.08 eV"}}}, "run_times": {"this_calculation": ["G₀W₀@r²SCAN quasiparticle energies with their ground state, 2 runs (32 atoms, 4 k-points): 39 s (1,063 bands, 100 eV screening cutoff) and 66 s (1,190 bands, 105 eV screening cutoff) on 4 vCPUs.", "G₀W₀@r²SCAN quasiparticle energies with their ground state, 2 runs (32 atoms): 65 s (4 k-points, 2,166 bands, 165 eV screening cutoff) and 2.3 min (18 k-points, 1,063 bands, 100 eV screening cutoff) on 16 vCPUs (AMD EPYC).", "G₀W₀@r²SCAN quasiparticle energies with their ground state (32 atoms, 4 k-points, 4,105 bands, 260 eV screening cutoff): 3.1 min on 60 vCPUs (Intel Xeon).", "r²SCAN single point with band energies, 2 runs (32 atoms, 32 k-points): 24 s (bands at 4 k-points) and 33 s (bands at 2 k-points) on 4 vCPUs.", "r²SCAN+SOC single point with band energies (32 atoms, 32 k-points, with a search for the band edges over many further k-points): 40 s on 16 vCPUs (AMD EPYC).", "Together these used 4.4 vCPU-hours."]}}